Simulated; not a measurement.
{"formula": "Sn2IF3", "space_group": "Cmcm", "property": "elastic stiffness", "method": {"name": "r²SCAN, from the stresses under strains of about 1% with the atoms relaxed, at 0 K", "program": "dft", "known_error": "In our tests of r²SCAN on semiconductors and insulators without moments, the bulk modulus was typically 6% from the measured one (167 crystals), and the shear modulus 4%, mostly too high (57)."}, "notes": ["The constants are the independent ones, in Voigt's notation, with x along a and y in the plane of a and b.", "The first three moduli are a polycrystal's, as Hill's means of Reuss's and Voigt's bounds, and they give the sound speeds and the Debye temperature. The hydrostatic bulk modulus is a single crystal's, in the limit of zero pressure. The minimum conductivity is Cahill's estimate of what vibrations alone would carry in the same solid fully disordered, at high temperature, and isn't the crystal's.", "An elastically stable crystal can still have unstable vibrations.", "The values leave out spin–orbit coupling.", "The remaining notes are on the crystal's structure and ground state.", "The gap of a halide in r²SCAN is typically 25 to 35% too narrow, by our tests.", "With spin–orbit coupling a gap in r²SCAN is usually too narrow, so it needn't be nearer the real one than the gap without."], "caution": "Some of these results are doubtful; see the notes after them.", "values": {"bulk_modulus_GPa": 19.3, "shear_modulus_GPa": 9.0, "young_modulus_GPa": 23.5, "poisson_ratio": 0.3, "elastically_stable": true, "elastic_constants_GPa": {"C11": 68.9, "C12": 11.0, "C13": 11.4, "C22": 18.8, "C23": 14.0, "C33": 32.9, "C44": 9.8, "C55": 13.1, "C66": 3.6}, "density_g_per_cm3": 5.06, "hydrostatic_bulk_modulus_GPa": 17.1, "bulk_modulus_bounds_GPa": [17.1, 21.5], "shear_modulus_bounds_GPa": [7.2, 10.9], "universal_anisotropy_index": 2.9, "bulk_over_shear_modulus": 2.13, "young_moduli_along_x_y_z_GPa": [62.0, 12.3, 22.3], "linear_compressibilities_along_x_y_z_per_TPa": [6.1, 41.8, 10.5], "longitudinal_sound_speed_km_per_s": 2.49, "transverse_sound_speed_km_per_s": 1.34, "mean_sound_speed_km_per_s": 1.49, "debye_temperature_K": 156, "minimum_lattice_thermal_conductivity_W_per_m_K": 0.35}, "structure": {"cell": {"a": 4.311, "b": 14.168, "c": 9.055}, "sites": [["Sn", "8f", 0, 0.1416, 0.0382], ["I", "4c", 0, 0.4987, 0.25], ["F", "4c", 0, 0.2077, 0.25], ["F", "8f", 0, 0.2902, 0.5399]], "relaxed_in": "r²SCAN", "starting_structure": "a calculated one from the Materials Project"}, "ground_state": {"method": "r²SCAN", "program": "dft", "energy_above_hull_meV_per_atom": 0, "magnetic_order": "none"}, "notes_on_the_results": {"notes": ["The crystal is so anisotropic that its polycrystal's shear modulus, and what follows from that, is only a rough guide."]}, "run_times": {"this_property": ["r²SCAN relaxation in a fixed cell for the elastic constants, 7 runs (12 atoms, 80 k-points): from 10 s (1 step) to 22 s (7 steps) on 16 vCPUs (AMD EPYC), summing to 2.0 min."]}}